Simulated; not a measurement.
{"formula": "Gd2Ni2Sn", "space_group": "Cmmm", "property": "electric field gradients and quadrupole couplings", "method": {"name": "r²SCAN", "program": "our DFT code", "known_error": "In our tests on 74 crystals, none a known magnet or with a U, 83 quadrupole couplings lay typically 10% from the measured ones, but small ones can be far off, and in four salts with nearly degenerate d orbitals Fe's Mössbauer splittings were mostly 1.6 to 3 times too large."}, "notes": ["The gradients are for atoms at rest. Vzz is the tensor's principal value of largest size. A coupling is the size of eQVzz/h, for the isotope's tabulated quadrupole moment Q (Stone, IAEA, INDC(NDS)-0833, 2021).", "Spin–orbit coupling is left out, which can move the gradients at and beside Gd and Sn. In our tests it moved some heavy elements' by next to nothing, and Bi's in Bi₂Se₃ by over half.", "The gradient at Ni is less sure than the known error says. In our repeats of gradients over 0.3 × 10²¹ V/m² that passed our other checks, our DFT code's and VASP's sizes differed by over a quarter at 17 of 48 sites of Ni and 12 of 44 of Ir, against 4% of all others.", "The gradient at Gd is less sure than the known error says: in our tests on three metals, Gd's was 0.4 to 1.6 times the measured one.", "The gradients are those of the magnetic state, whose order, uneven filling of the orbitals or slight distortion can give a site a gradient or an asymmetry that the structure's symmetry forbids. Where it makes a site's atoms differ, the largest is given. An NQR line leaves out the hyperfine field of that order, which would split it.", "The remaining notes are on the crystal's structure and ground state.", "r²SCAN can choose the wrong magnetic order in a metal."], "caution": "Some of these results are doubtful; see the notes after them.", "values": {"sites": {"Gd": {"Vzz_1e21_V_per_m2": -4.34, "asymmetry": 0.57, "Vzz_axis": "along c", "isotope": "155Gd", "quadrupole_coupling_size_MHz": 133, "highest_NQR_line_MHz": 70.2}, "Ni": {"Vzz_1e21_V_per_m2": 6.55, "asymmetry": 0.42, "isotope": "61Ni", "quadrupole_coupling_size_MHz": 25.6, "highest_NQR_line_MHz": 13.2}, "Sn": {"Vzz_1e21_V_per_m2": -11.4, "asymmetry": 0.64}}}, "structure": {"cell": {"a": 3.981, "b": 13.906, "c": 3.715}, "sites": [["Gd", "4i", 0, 0.1363, 0], ["Ni", "4j", 0, 0.3018, 0.5], ["Sn", "2c", 0.5, 0, 0.5]], "relaxed_in": "r²SCAN", "starting_structure": "a calculated one from the Open Quantum Materials Database"}, "ground_state": {"method": "r²SCAN", "program": "our DFT code", "energy_above_hull_meV_per_atom": 34, "magnetic_order": "antiferromagnetic", "kind_of_order_is_decided_in_this_method": false}, "notes_on_the_results": {"notes": ["At Ni and Sn, a coarser mesh of k-points may change the gradient by up to a quarter, or by 0.04 × 10²¹ V/m² where it is small.", "The remaining notes are on the crystal's structure and ground state.", "The magnetic order is undecided, since the lowest states are too close to rank with confidence."]}, "run_times": {"this_property": ["Our DFT code, r²SCAN single point with electric field gradients, 2 runs (10 atoms, spin-polarised): 23 s (1,024 k-points) and 51 s (2,160 k-points) on 16 vCPUs (AMD EPYC)."]}}